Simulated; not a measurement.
{"material": "amorphous Si₀.₉Y₀.₁O₁.₉₅ on Ge", "family": "amorphous insulators on silicon, germanium and other cubic channels", "design": {"channel": "Ge", "host": "Si", "guest": "Y", "share": 0.1, "nitrogen": 0}, "what": "one cell of amorphous Si₀.₉Y₀.₁O₁.₉₅", "formula": "Y4O76Si35", "method": "Quenched from the melt with the learned potential PET-MAD, which also gave the vibrations, and relaxed with its cell in r²SCAN (our DFT code). The gap with vibrations is from one snapshot, so its difference from the gap at rest is noisy. A gap is at Γ. It passes over one filled level for every 20 anions, and up to as many empty ones that are spread over fewer than ten atoms. The optical permittivity is from r²SCAN in VASP.", "check_against_measurements": {"summary": "This method failed its check, against internal photoemission from one group on 12 channels and photoemission from seven groups on silicon. Between channels, a change in the insulator's conduction edge over the channel's valence edge was 0.68 eV off (root mean square), where 0.5 was allowed and predicting no change gives 0.70. A change of insulator was 0.69 eV off for electrons, against 0.64, and 0.87 for holes, against 0.92. Without silica, both were about twice as far off as predicting no change. Against internal photoemission, the conduction edges of insulators other than silica lay 0.5 eV too low on silicon, on average, and 0.5 eV too high on germanium. Barriers for holes were 0.7 eV too high on average, and Al₂O₃'s and HfO₂'s on silicon 0.9 to 2.3 eV too high. Nine of the alloy channels weren't compared, SiGe among them. The channel's gap, which the barrier for electrons subtracts, is unchecked, as are the density, the permittivity and the bonds.", "properties": {}}, "caveats": ["By our own rule, a cell is partly crystallised if its cations' strongest Bragg peak is over half a perfect crystal's. Glassy ones have 0.15 to 0.4 of it, and some lie between.", "The hybrid's gaps of these glasses can miss those of real films by about 2 eV either way. Silica's is 9.9 eV against a measured 8.9 (Afanas'ev and Stesmans, 2000)."], "quench_ps": 13.8, "partly_crystallised": false, "density_g_cm3": 2.553, "optical_permittivity_zz": 2.306, "gap_ev": {"r2scan": 5.034, "hse06": 6.127, "dielectric_dependent_pbe0": 8.718, "dielectric_dependent_pbe0_with_vibrations": 8.356}, "cations": {"Si": {"anions_around": 4.0, "median_bond_angstrom": 1.618}, "Y": {"anions_around": 6.0, "median_bond_angstrom": 2.286}}, "largest_force_left_ev_angstrom": 0.04, "structure_from_learned_potential": {"lattice_angstrom": [[11.833, 0.0, 0.0], [0.0, 11.833, 0.0], [0.0, 0.0, 11.833]], "sites_fractional": [["Y", 0.3184, 0.6043, 0.7024], ["Si", 0.9468, 0.9356, 0.1873], ["Si", 0.8757, 0.2869, 0.9638], ["Si", 0.7464, 0.2463, 0.4838], ["Si", 0.7028, 0.0812, 0.9077], ["O", 0.3382, 0.3324, 0.5351], ["O", 0.8676, 0.0023, 0.5479], ["O", 0.3761, 0.0779, 0.9335], ["Si", 0.7338, 0.8202, 0.9213], ["O", 0.2446, 0.8962, 0.99], ["O", 0.7069, 0.6054, 0.2135], ["O", 0.0947, 0.2985, 0.7773], ["Si", 0.2469, 0.4344, 0.4943], ["O", 0.0776, 0.9297, 0.5542], ["O", 0.4448, 0.2735, 0.0169], ["O", 0.3118, 0.4029, 0.1433], ["O", 0.6481, 0.0893, 0.2003], ["O", 0.5582, 0.6255, 0.0459], ["O", 0.9023, 0.653, 0.3031], ["Si", 0.1146, 0.7522, 0.7558], ["O", 0.4072, 0.8901, 0.8349], ["Si", 0.7264, 0.5669, 0.5685], ["Si", 0.8003, 0.5621, 0.3057], ["Si", 0.7709, 0.1072, 0.2627], ["O", 0.2063, 0.6919, 0.8309], ["O", 0.2241, 0.4703, 0.7749], ["Y", 0.0468, 0.5012, 0.868], ["O", 0.059, 0.5984, 0.004], ["O", 0.7999, 0.1749, 0.9256], ["Si", 0.3237, 0.3579, 0.2722], ["O", 0.2267, 0.8391, 0.419], ["Si", 0.8714, 0.7073, 0.7299], ["Si", 0.998, 0.0363, 0.5812], ["O", 0.6714, 0.4601, 0.6331], ["O", 0.6042, 0.5136, 0.8493], ["O", 0.1243, 0.4116, 0.5442], ["O", 0.6653, 0.8884, 0.5688], ["Si", 0.6433, 0.6938, 0.1315], ["O", 0.7118, 0.1841, 0.6012], ["Y", 0.1081, 0.7692, 0.0338], ["O", 0.3722, 0.801, 0.2641], ["Si", 0.597, 0.4281, 0.7422], ["O", 0.7565, 0.9555, 0.927], ["Si", 0.4928, 0.7948, 0.8001], ["Si", 0.2196, 0.3355, 0.8052], ["O", 0.8597, 0.8216, 0.6599], ["O", 0.828, 0.6019, 0.6548], ["O", 0.6392, 0.3261, 0.4405], ["O", 0.3192, 0.2626, 0.7477], ["Si", 0.7784, 0.3393, 0.1871], ["Si", 0.2475, 0.8554, 0.2824], ["O", 0.9509, 0.8538, 0.0819], ["O", 0.5142, 0.783, 0.437], ["O", 0.6438, 0.333, 0.2192], ["O", 0.4522, 0.3878, 0.3129], ["O", 0.0339, 0.7302, 0.4649], ["Si", 0.8025, 0.8838, 0.5521], ["O", 0.2419, 0.3378, 0.9431], ["O", 0.426, 0.094, 0.1477], ["O", 0.0529, 0.0495, 0.9379], ["O", 0.7195, 0.769, 0.0467], ["O", 0.1776, 0.7571, 0.631], ["O", 0.3008, 0.5517, 0.5358], ["O", 0.8342, 0.2163, 0.2115], ["O", 0.8273, 0.9891, 0.2316], ["O", 0.2934, 0.2221, 0.2706], ["O", 0.5813, 0.7797, 0.217], ["O", 0.0599, 0.8631, 0.8142], ["Si", 0.4036, 0.3037, 0.6494], ["Si", 0.4645, 0.1395, 0.0116], ["Si", 0.3075, 0.964, 0.8949], ["O", 0.9067, 0.377, 0.8689], ["O", 0.0065, 0.0559, 0.7195], ["O", 0.5928, 0.1048, 0.9894], ["O", 0.4821, 0.7866, 0.6619], ["O", 0.9901, 0.2359, 0.0291], ["O", 0.4975, 0.2043, 0.6412], ["Si", 0.5099, 0.5719, 0.9313], ["Si", 0.1314, 0.8141, 0.511], ["Si", 0.5265, 0.0801, 0.2554], ["Y", 0.0059, 0.3003, 0.6083], ["O", 0.6457, 0.0844, 0.7819], ["O", 0.464, 0.4235, 0.6985], ["O", 0.0032, 0.6662, 0.7494], ["O", 0.1651, 0.7908, 0.2021], ["O", 0.1976, 0.1424, 0.089], ["O", 0.6176, 0.8098, 0.8473], ["O", 0.7518, 0.1394, 0.3939], ["O", 0.4107, 0.4841, 0.9595], ["O", 0.2406, 0.4216, 0.3564], ["O", 0.2207, 0.01, 0.796], ["O", 0.8366, 0.4381, 0.2622], ["Si", 0.9368, 0.7644, 0.374], ["Si", 0.2777, 0.1108, 0.1946], ["Si", 0.5748, 0.7854, 0.5579], ["Si", 0.0852, 0.0007, 0.816], ["O", 0.5093, 0.1848, 0.3369], ["O", 0.0213, 0.0493, 0.1611], ["O", 0.9843, 0.8703, 0.3041], ["O", 0.037, 0.1485, 0.5227], ["O", 0.8541, 0.3205, 0.5084], ["O", 0.452, 0.6678, 0.8452], ["O", 0.7979, 0.358, 0.0546], ["Si", 0.5634, 0.3117, 0.3288], ["Si", 0.3506, 0.3747, 0.0166], ["O", 0.7564, 0.5521, 0.4366], ["O", 0.635, 0.6665, 0.5784], ["Si", 0.0626, 0.1219, 0.0533], ["O", 0.8211, 0.7368, 0.854], ["Si", 0.6215, 0.1907, 0.6998], ["Si", 0.495, 0.8286, 0.3097], ["O", 0.8232, 0.8052, 0.4418], ["O", 0.2572, 0.9951, 0.2598], ["O", 0.6332, 0.3027, 0.7806], ["O", 0.5065, 0.9646, 0.3194]]}, "structure_after_r2scan": {"lattice_angstrom": [[12.155, -0.023, -0.185], [-0.023, 11.737, -0.014], [-0.185, -0.014, 11.649]], "sites_fractional": [["Y", 0.3088, 0.6072, 0.7109], ["Si", 0.9471, 0.9346, 0.1822], ["Si", 0.8754, 0.2866, 0.966], ["Si", 0.7458, 0.2391, 0.4831], ["Si", 0.6991, 0.0835, 0.9111], ["O", 0.3398, 0.3334, 0.5301], ["O", 0.8704, 0.0038, 0.5461], ["O", 0.3773, 0.0768, 0.9298], ["Si", 0.732, 0.8224, 0.9315], ["O", 0.2474, 0.8982, 0.9934], ["O", 0.6966, 0.6061, 0.2238], ["O", 0.0958, 0.2925, 0.7718], ["Si", 0.2513, 0.4371, 0.4899], ["O", 0.0713, 0.9231, 0.5523], ["O", 0.444, 0.2758, 0.012], ["O", 0.322, 0.4108, 0.1384], ["O", 0.6452, 0.0762, 0.1995], ["O", 0.5566, 0.6247, 0.0447], ["O", 0.8964, 0.6483, 0.3016], ["Si", 0.1097, 0.7514, 0.7605], ["O", 0.4018, 0.8837, 0.8357], ["Si", 0.7247, 0.5682, 0.5763], ["Si", 0.7943, 0.5608, 0.3112], ["Si", 0.7679, 0.1006, 0.2579], ["O", 0.2002, 0.6931, 0.8402], ["O", 0.215, 0.4708, 0.7716], ["Y", 0.0473, 0.4958, 0.8756], ["O", 0.0611, 0.5978, 0.0098], ["O", 0.7964, 0.1762, 0.9282], ["Si", 0.3345, 0.3659, 0.2695], ["O", 0.226, 0.8413, 0.4256], ["Si", 0.8695, 0.7097, 0.7393], ["Si", 0.9998, 0.0349, 0.5752], ["O", 0.6665, 0.46, 0.6336], ["O", 0.6047, 0.5107, 0.8518], ["O", 0.1305, 0.4081, 0.5295], ["O", 0.6747, 0.8913, 0.5626], ["Si", 0.638, 0.6938, 0.1354], ["O", 0.6975, 0.1773, 0.5949], ["Y", 0.11, 0.7703, 0.0341], ["O", 0.3678, 0.7998, 0.2706], ["Si", 0.5955, 0.4251, 0.7422], ["O", 0.7522, 0.9588, 0.9392], ["Si", 0.4958, 0.7999, 0.8], ["Si", 0.2168, 0.3349, 0.8003], ["O", 0.8618, 0.8231, 0.6646], ["O", 0.8243, 0.6005, 0.6675], ["O", 0.6507, 0.3281, 0.4316], ["O", 0.3156, 0.2655, 0.7438], ["Si", 0.7719, 0.3386, 0.1835], ["Si", 0.249, 0.8592, 0.288], ["O", 0.9534, 0.8541, 0.0737], ["O", 0.5204, 0.7797, 0.4362], ["O", 0.6394, 0.3316, 0.2065], ["O", 0.4611, 0.3926, 0.3124], ["O", 0.0377, 0.7228, 0.4587], ["Si", 0.8078, 0.8839, 0.5517], ["O", 0.2427, 0.3388, 0.9405], ["O", 0.4272, 0.0952, 0.1458], ["O", 0.058, 0.0543, 0.9371], ["O", 0.7196, 0.7667, 0.057], ["O", 0.171, 0.7526, 0.6353], ["O", 0.2996, 0.5545, 0.5415], ["O", 0.8235, 0.2135, 0.2065], ["O", 0.8293, 0.9879, 0.2199], ["O", 0.3048, 0.2288, 0.2694], ["O", 0.57, 0.7815, 0.2121], ["O", 0.06, 0.8655, 0.8163], ["Si", 0.4021, 0.3022, 0.6484], ["Si", 0.4647, 0.1409, 0.0091], ["Si", 0.3076, 0.9615, 0.8947], ["O", 0.9106, 0.3742, 0.8701], ["O", 0.0126, 0.0588, 0.7145], ["O", 0.5904, 0.1109, 0.9881], ["O", 0.4946, 0.8043, 0.6606], ["O", 0.9876, 0.2355, 0.0345], ["O", 0.4909, 0.1995, 0.6436], ["Si", 0.5107, 0.5715, 0.9263], ["Si", 0.1297, 0.81, 0.5105], ["Si", 0.5278, 0.0777, 0.2548], ["Y", 0.0147, 0.2977, 0.5959], ["O", 0.6436, 0.0798, 0.7816], ["O", 0.4649, 0.4199, 0.6996], ["O", 0.9988, 0.6677, 0.7583], ["O", 0.1631, 0.7992, 0.2058], ["O", 0.1959, 0.1453, 0.0936], ["O", 0.6142, 0.8136, 0.8599], ["O", 0.7525, 0.1321, 0.3913], ["O", 0.4091, 0.4864, 0.9473], ["O", 0.2539, 0.4337, 0.3494], ["O", 0.22, 0.0077, 0.7944], ["O", 0.8254, 0.4349, 0.268], ["Si", 0.9368, 0.76, 0.372], ["Si", 0.2823, 0.1147, 0.1964], ["Si", 0.5826, 0.7904, 0.5586], ["Si", 0.0886, 0.0034, 0.8151], ["O", 0.5171, 0.1863, 0.3341], ["O", 0.0239, 0.0478, 0.1635], ["O", 0.9796, 0.867, 0.3013], ["O", 0.0404, 0.1434, 0.5104], ["O", 0.8533, 0.3078, 0.5176], ["O", 0.4567, 0.6679, 0.8357], ["O", 0.7998, 0.3626, 0.0526], ["Si", 0.5688, 0.3139, 0.3221], ["Si", 0.3532, 0.3778, 0.0104], ["O", 0.7584, 0.554, 0.4449], ["O", 0.6383, 0.6703, 0.5865], ["Si", 0.0635, 0.1234, 0.0569], ["O", 0.8159, 0.7417, 0.8606], ["Si", 0.6159, 0.1861, 0.6975], ["Si", 0.4911, 0.8275, 0.3098], ["O", 0.8302, 0.8015, 0.4435], ["O", 0.2651, 0.9997, 0.2658], ["O", 0.6334, 0.2989, 0.7792], ["O", 0.5023, 0.9646, 0.3219]]}, "run_times": ["r²SCAN and HSE06 on the channel's crystal in our DFT code (8 atoms): 44 s on 16 vCPUs (Intel Xeon).", "melt, quench and vibrations of the glass with PET-MAD, 6 runs (115 atoms): 2,351 to 2,452 s each on 4 vCPUs (AMD EPYC).", "r²SCAN relaxation of the glass in our DFT code, 6 runs (115 atoms): 103 to 440 s each on 16 vCPUs (AMD EPYC).", "levels of the glass in our DFT code, once with HSE06 and twice with dielectric-dependent PBE0, 6 runs (115 atoms): 226 to 365 s each on 16 vCPUs (AMD EPYC).", "melt and quench of the insulator on the channel with PET-MAD, 10 runs (237 atoms): 557 to 1,557 s each on 16 vCPUs (AMD EPYC, Intel Xeon).", "r²SCAN relaxation of the stack in our DFT code, 10 runs (237 atoms): 223 to 497 s each on 16 vCPUs (AMD EPYC, Intel Xeon)."]}